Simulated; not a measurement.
{"material": "amorphous Si₆₄N₃₆ at 2.362 g/cm³", "family": "covalent amorphous films", "design": {"base": "Si", "second": "N", "second_percent": 36, "third": null, "third_percent": 0, "fourth": null, "fourth_percent": 0, "packing": 88}, "nominal_atomic_percent": {"N": 36.0, "Si": 64.0}, "method": "One cell of this glass, which learned potentials quenched from the melt and DFT then relaxed. One cell's values scatter about the glass's. Springs hindered gas molecules from forming while it was hot, and where there is Si they also hinder any O from bonding to C or H. The density is an input. So fast a quench leaves far more dangling bonds than a real film has, and the composition may really crystallise or unmix. VASP then calculated the cells in r²SCAN+rVV10 at one k-point, without spin. A cell counts as relaxed if no force is over 0.15 eV/Å. A learned potential proposes how the ions follow a strain or a field, and directions in which it slides are pinned. That can leave one cell's modulus a fifth too high. The moduli are Voigt's averages, an upper bound. Neighbours are counted within 0.4 Å of the sum of their covalent radii but not across four-membered rings, and their means are over the atoms other than hydrogen. The mean bond length averages each kind of bond's median, and leaves out bonds to hydrogen. The formation energy is from the elements' crystals and molecules, whose runs had their own cutoff and k-meshes, with no correction. The electrons' responses are plain r²SCAN's. The spectrum is of independent electrons on a finer mesh, with the empty bands raised by HSE06's shift. The index is at 633 nm, from ε∞ in a finite field, with that spectrum's dispersion. A defect's absorption can pull a cell's index below √ε∞.", "check_against_measurements": {"summary": "Against measurements on deposited films, at their measured densities, this method's mean error, and its root-mean-square error in a change, were: Young's modulus 15% high and 31% (9 cases, and 4 with no value); index 31% high and 76% (10 cases, and 7 with no value); dielectric constant κ 4% low and 23% (13 cases, and 1 with no value). Over amorphous materials of all sorts, they were 1% high and 2% for 50 bond lengths, and 1% high and 13% for 53 coordination numbers. The index did no better than predicting no change. No formation energy or thermal conductivity was compared.", "properties": {"Young's modulus": {"bar": "missed, with an error in a change of 31%, against a bar of 22% and 143% for predicting no change", "least_change_taken_as_resolved": "37%"}, "dielectric constant κ": {"bar": "missed, with an error in a change of 23%, against a bar of 15% and 40% for predicting no change", "least_change_taken_as_resolved": "27%"}, "mean bond length": {"bar": "missed, with an error in a change of 2.7% among films, against a bar of 2% and 22% for predicting no change", "least_change_taken_as_resolved": "4%"}, "mean coordination number": {"bar": "missed, with an error in a change of 13% (15% among films), against a bar of 10% and 69% for predicting no change", "least_change_taken_as_resolved": "17%"}}, "failed": {"refractive index": "an error in a change of 76%, against a bar of 3.5% and 18% for predicting no change"}}, "atoms_in_the_cell": {"N": 36, "Si": 64}, "density_g_per_cm3": 2.362, "youngs_modulus_gpa": 145.255, "mean_coordination": 3.56, "mean_bond_length_angstrom": 2.015, "formation_energy_ev_per_atom": -0.484, "pressure_gpa": -5.733, "bulk_modulus_gpa": 82.066, "shear_modulus_gpa": 60.272, "failures": [], "structure_from_the_learned_potential": {"cubic_cell_side_angstrom": 11.74, "positions_angstrom": {"N": [[6.792, 2.671, 6.603], [1.48, 1.541, 4.715], [5.822, 3.369, 9.129], [5.946, 4.182, 4.413], [1.89, 4.097, 6.021], [4.352, 10.305, 5.196], [7.746, 1.217, 8.808], [9.218, 10.48, 5.253], [3.405, 4.739, 0.737], [0.626, 4.478, 8.481], [0.013, 11.244, 6.334], [2.809, 3.973, 3.437], [9.363, 0.354, 10.394], [4.898, 4.846, 6.943], [9.262, 10.464, 8.04], [0.538, 2.015, 7.315], [8.051, 3.116, 10.876], [6.864, 10.351, 9.378], [7.827, 6.597, 1.202], [4.096, 2.375, 5.681], [2.133, 9.076, 6.617], [9.587, 1.446, 6.361], [11.705, 0.563, 2.198], [7.19, 3.771, 1.865], [3.166, 2.867, 8.192], [6.204, 8.485, 11.58], [10.184, 2.748, 9.023], [2.687, 0.192, 6.93], [5.327, 5.684, 2.394], [5.18, 0.84, 7.997], [6.919, 9.519, 4.21], [5.967, 4.985, 11.457], [3.804, 5.355, 9.571], [6.765, 10.765, 6.666], [10.34, 4.138, 6.684], [4.36, 9.934, 8.058]], "Si": [[8.29, 11.353, 9.216], [6.428, 2.031, 8.161], [0.293, 10.529, 2.271], [11.048, 3.674, 3.498], [9.799, 7.569, 3.552], [10.847, 7.466, 11.343], [10.978, 10.313, 8.261], [6.024, 3.1, 3.018], [8.624, 9.65, 3.803], [9.446, 4.216, 5.166], [0.659, 1.023, 0.593], [7.814, 6.542, 9.053], [0.432, 9.445, 6.299], [2.159, 7.897, 3.249], [1.352, 5.03, 3.238], [4.127, 4.284, 2.285], [6.608, 8.593, 9.871], [6.064, 10.785, 5.066], [11.163, 4.064, 9.718], [4.372, 8.513, 9.14], [10.305, 0.127, 5.409], [1.432, 7.076, 11.208], [5.092, 6.508, 6.297], [5.436, 3.539, 5.883], [5.979, 5.993, 4.063], [10.717, 9.696, 0.424], [4.515, 8.009, 11.466], [0.064, 8.788, 3.999], [3.79, 1.502, 7.226], [7.875, 0.613, 1.725], [6.939, 1.027, 3.814], [2.81, 6.774, 9.061], [11.314, 5.435, 7.37], [9.579, 6.401, 1.409], [3.853, 9.509, 3.671], [10.135, 6.292, 9.368], [3.36, 10.311, 6.685], [11.672, 1.393, 3.743], [8.897, 1.976, 9.844], [6.638, 5.318, 1.293], [7.494, 7.402, 6.817], [8.654, 10.182, 1.507], [8.323, 6.267, 4.878], [8.158, 2.263, 5.556], [10.992, 11.474, 10.66], [4.38, 4.152, 8.481], [1.298, 5.712, 5.619], [5.772, 10.92, 8.092], [2.572, 10.588, 1.844], [10.587, 2.527, 7.328], [1.2, 0.792, 6.291], [8.277, 9.877, 6.67], [0.257, 3.392, 0.09], [10.186, 4.052, 1.409], [1.697, 5.114, 0.792], [7.149, 8.263, 1.253], [1.602, 3.377, 7.592], [8.271, 2.826, 0.892], [2.718, 7.315, 6.698], [2.619, 2.962, 4.873], [4.355, 5.578, 11.233], [6.877, 4.268, 10.183], [5.925, 8.396, 3.278], [2.638, 8.452, 0.971]]}}, "structure_relaxed_by_dft": {"cubic_cell_side_angstrom": 11.74, "positions_angstrom": {"N": [[6.78, 2.674, 6.603], [1.435, 1.524, 4.739], [5.82, 3.37, 9.132], [5.932, 4.161, 4.404], [1.874, 4.079, 6.035], [4.366, 10.355, 5.174], [7.746, 1.227, 8.811], [9.214, 10.473, 5.244], [3.394, 4.745, 0.754], [0.623, 4.474, 8.503], [11.71, 11.234, 6.419], [2.793, 3.956, 3.442], [9.379, 0.363, 10.378], [4.887, 4.833, 6.947], [9.276, 10.479, 8.025], [0.529, 2.01, 7.345], [8.033, 3.111, 10.888], [6.883, 10.344, 9.344], [7.823, 6.595, 1.217], [4.077, 2.362, 5.688], [2.169, 9.064, 6.575], [9.58, 1.444, 6.357], [11.649, 0.524, 2.203], [7.189, 3.754, 1.868], [3.163, 2.857, 8.202], [6.195, 8.485, 11.561], [10.17, 2.764, 9.029], [2.674, 0.18, 6.935], [5.326, 5.656, 2.405], [5.182, 0.839, 7.991], [6.922, 9.531, 4.174], [5.951, 4.989, 11.469], [3.805, 5.365, 9.575], [6.774, 10.76, 6.645], [10.334, 4.132, 6.691], [4.373, 9.939, 8.032]], "Si": [[8.306, 11.36, 9.194], [6.426, 2.036, 8.164], [0.275, 10.491, 2.274], [11.035, 3.65, 3.499], [9.809, 7.557, 3.566], [10.847, 7.457, 11.348], [11.024, 10.403, 8.15], [5.997, 3.1, 3.003], [8.632, 9.621, 3.799], [9.449, 4.215, 5.166], [0.736, 0.975, 0.621], [7.813, 6.525, 9.073], [0.448, 9.403, 6.281], [2.264, 7.86, 3.265], [1.308, 5.006, 3.271], [4.105, 4.273, 2.288], [6.634, 8.6, 9.863], [6.081, 10.802, 5.045], [11.172, 4.054, 9.746], [4.419, 8.511, 9.082], [10.292, 0.121, 5.411], [1.438, 7.097, 11.26], [5.086, 6.489, 6.284], [5.419, 3.53, 5.875], [5.969, 5.98, 4.067], [10.686, 9.689, 0.381], [4.479, 8.041, 11.444], [0.114, 8.736, 3.964], [3.779, 1.492, 7.233], [8.085, 0.632, 1.831], [6.954, 1.039, 3.847], [2.813, 6.787, 9.077], [11.317, 5.428, 7.379], [9.587, 6.414, 1.422], [3.821, 9.606, 3.62], [10.129, 6.272, 9.387], [3.374, 10.317, 6.659], [11.654, 1.38, 3.741], [8.891, 1.986, 9.846], [6.63, 5.31, 1.303], [7.475, 7.376, 6.824], [8.653, 10.165, 1.493], [8.317, 6.259, 4.883], [8.157, 2.285, 5.563], [11.004, 11.498, 10.659], [4.37, 4.149, 8.491], [1.283, 5.695, 5.618], [5.784, 10.928, 8.068], [2.533, 10.733, 1.729], [10.579, 2.526, 7.342], [1.18, 0.786, 6.325], [8.285, 9.863, 6.675], [0.284, 3.357, 0.1], [10.218, 4.067, 1.401], [1.679, 5.107, 0.818], [7.109, 8.242, 1.251], [1.595, 3.376, 7.612], [8.317, 2.877, 0.9], [2.723, 7.304, 6.675], [2.596, 2.95, 4.878], [4.334, 5.601, 11.256], [6.868, 4.291, 10.185], [5.877, 8.413, 3.272], [2.647, 8.545, 0.982]]}}, "run_times": ["melt and quenches on learned NEPs in LAMMPS, and an anneal on PET-MAD-S 1.6, 6 runs (100 atoms): 4,625 to 4,696 s each on 4 vCPUs (AMD EPYC).", "r²SCAN+rVV10 relaxation in VASP, 6 runs (100 atoms): 358 to 755 s each on 16 vCPUs (AMD EPYC, Intel Xeon).", "r²SCAN response to a field in VASP, with no result: 69 s on 16 vCPUs (AMD EPYC).", "r²SCAN+rVV10 elastic constants in VASP, 6 runs (100 atoms): 1,172 to 1,982 s each on 16 vCPUs (AMD EPYC, Intel Xeon).", "HSE06 levels in VASP, 4 runs (100 atoms): 74 to 850 s each on 16 vCPUs (AMD EPYC).", "r²SCAN optical spectrum in VASP, 4 runs (100 atoms): 450 to 823 s each on 16 vCPUs (AMD EPYC).", "r²SCAN response to a field in VASP, 3 runs (100 atoms): 1,737 to 2,135 s each on 16 vCPUs (AMD EPYC).", "r²SCAN response to a field in VASP (again, by damped steps, as the Born charges had missed their sum rule), 2 runs (100 atoms): 2,295 to 3,879 s each on 16 vCPUs (AMD EPYC, Intel Xeon).", "r²SCAN+rVV10 force constants in VASP, 2 runs (100 atoms): 673 to 826 s each on 16 vCPUs (AMD EPYC).", "r²SCAN+rVV10 force constants in VASP, with no result: 358 s on 16 vCPUs (Intel Xeon)."]}